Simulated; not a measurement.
{"series": "The residual resistivity of ZrN (rock salt) with vacancies on sites of N", "what_changes": "their number", "about": "These values are gathered from the members' own records, and the series may have further members that aren't given here. A pair of members is compared in the methods that have both. The methods disagree on it if two put it in opposite orders, each by more than any stated margin, and it's otherwise too close to tell if one is within that margin. Signs are counted likewise. A percentage is null where the mean size is within the margin. Agreement between methods doesn't show that they're right.", "quantities": [{"quantity": "the residual resistivity, in µΩ·cm", "methods_and_checks": ["The Kubo–Greenwood formula on plane-wave DFT in VASP, with our own extrapolation from an added scattering rate η to none, in three random supercells of about 200 sites, with their atoms at rest after relaxations by a learned potential and then PBEsol. The cells' scatter leaves a value unsure by several per cent or more, in all the methods alike, so close members' order is unsure. We didn't calculate whether a crystal would hold so much disorder. We compared about 680 of our results with about 3 defects for each 100 sites, in PBEsol, with the dilute limit by another method and program, which they needn't match exactly. In hosts with ample carriers, about 530 defects with no spin gave a median of 0.99 times that limit, with four fifths between 0.78 and 1.22 times, and all between 0.3 and 2.5. Another 70 weak scatterers, whose limit is under 5 µΩ·cm, gave 0.8 to 2.3 times, and 34 that were run with spin 0.2 to 1.9. In semimetals and other hosts with few carriers, 46 gave 0.1 to 3.3 times. That leaves out the cases that we call unresolved and ten whose guests lay in another place, and no larger amount was compared. The functionals share these errors, so their spread is no bound on them. This method narrowly passed its lab check on crystals. r²SCAN (or PBEsol, for three with moments) was off by a factor of 1.32 on average, where our limit for passing is 1.35, against the measured residual resistivities of 21 crystals with 2 to 26% of vacancies or solutes. It gave 0.6 to 1.3 times the measured value, but 3.5 times for one nitride whose perfect crystal is unstable. It put in the right order all ten pairs that differ only in amount, and whose measured values differ by over 20%. None had interstitials or exchanged atoms, and none was of NiAl, TiN, Ru, Mo, Rh or Ir."], "members": [{"member": "2.9 for each 100 of all its sites, which is 6% of its N sites", "r²SCAN": 32.0, "PBEsol": 31.9, "LDA": 32.0}, {"member": "5.8 for each 100 of all its sites, which is 12% of its N sites", "r²SCAN": 69.2, "PBEsol": 68.1, "LDA": 67.8}, {"member": "12.0 for each 100 of all its sites, which is 24% of its N sites", "r²SCAN": 138.0, "PBEsol": 135.0, "LDA": 135.0}], "agreement": {"margin": 2.0, "all methods": {"on_each_member's_sign": {"agree": 3, "disagree": 0}, "on_each_pair's_order": {"agree": 3, "disagree": 0}}, "PBEsol against r²SCAN": {"on_each_member's_sign": {"agree": 3, "disagree": 0}, "on_each_pair's_order": {"agree": 3, "disagree": 0}, "mean_difference": -1.4, "mean_absolute_difference_as_percent_of_the_mean_size": 1.8, "mean_absolute_difference_in_changes_between_members_as_percent_of_their_mean_size": 2.7}, "LDA against r²SCAN": {"on_each_member's_sign": {"agree": 3, "disagree": 0}, "on_each_pair's_order": {"agree": 3, "disagree": 0}, "mean_difference": -1.47, "mean_absolute_difference_as_percent_of_the_mean_size": 1.8, "mean_absolute_difference_in_changes_between_members_as_percent_of_their_mean_size": 2.8}}}]}